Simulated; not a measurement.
{"formula": "La3ZnSi3", "space_group": "Imm2", "property": "magnetic moments under pressure", "method": {"name": "r²SCAN, from cells of slightly less and more volume with the shape and atoms relaxed, at 0 K", "program": "dft", "known_error": "In our tests of r²SCAN on three strongly magnetic metals, the net moment's fall with pressure was within 12% of the measured one in two of them, but three times too small in YFe₂, and in 29 crystals whose d ln m/d ln V was 1 or more, another meta-GGA found no magnetic order in half, and typically differed by a factor of two in the rest."}, "notes": ["The remaining notes are on the crystal's structure and ground state.", "r²SCAN can give a metal moments that are too large, or that the real one lacks, and can choose the wrong order."], "structure": {"cell": {"a": 4.085, "b": 4.49, "c": 18.725}, "sites": [["La", "2a", 0, 0, 0], ["La", "2a", 0, 0, 0.3711], ["La", "2b", 0, 0.5, 0.6815], ["Zn", "2b", 0, 0.5, 0.2502], ["Si", "2a", 0, 0, 0.5482], ["Si", "2a", 0, 0, 0.8203], ["Si", "2b", 0, 0.5, 0.1216]], "relaxed_in": "r²SCAN", "starting_structure": "a calculated one from the Alexandria database"}, "values": {"log_moment_slope_with_log_volume": -0.15, "hydrostatic_bulk_modulus_GPa": 72.3}, "ground_state": {"method": "r²SCAN", "program": "dft", "energy_above_hull_meV_per_atom": 17, "magnetic_order": "antiferromagnetic"}, "notes_on_the_results": {"notes": ["With 2% less and more volume (steps of 0.02 in ln V), and the shape and atoms relaxed, in the same magnetic order, the pressure changes by +1.50 and −1.39 GPa, which is a bulk modulus of 72.3 GPa. Each 1% of volume changes a by 0.31%, b by 0.36% and c by 0.33%.", "The integral of the spin density's size, which is 0.18 μB per atom, changes by +0.17% when squeezed and by −0.43% when stretched, so d ln m/d ln V is −0.15."]}, "run_times": {"this_property": ["r²SCAN relaxation in a fixed cell, 6 runs (14 atoms, 252 k-points, spin-polarised): from 57 s (2 steps) to 78 s (4 steps) on 16 vCPUs (AMD EPYC), summing to 6.6 min."]}}